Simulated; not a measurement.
{"material": "amorphous SiO₂/largely crystalline HfO₂ with an oxide layer of 75% Ta and 25% Al", "family": "dipole layers between amorphous silica and largely crystalline hafnia", "design": {"dopant": "Al", "codopant": "Ta", "share": 75}, "added_cations_1e14_per_cm2": {"Al": 1.81, "Ta": 5.44}, "method": "Learned potentials made this structure. NEP89 quenched the two films, and PET-MAD relaxed them, and then, with every mass set to 25 u, melted the middle of the stack at 5000 K, held it at 3200 K for 4.5 ps, cooled it to 1400 K in 9 ps and then to 100 K, and relaxed it. r²SCAN at 500 eV (PAW, Γ point, dipole correction) then relaxed it for up to 12 steps, towards 0.12 eV/Å. Atoms tagged 0 stayed where the potentials put them, and those tagged 2 moved as one body. The undoped stacks' and crystalline oxides' values were calculated beforehand in the DFT code, with the same PAW files. A threshold shift is the vacuum step of a blank, which is the same stack with a layer of HfO₂, less this stack's.", "check_against_measurements": "This method missed its check: for six elements, differences between mean shifts were 0.32 V off, where 0.25 was allowed and predicting no change gives 0.44. That supports a large change's direction, and not its size. The other quantities are unchecked. Measured with Al alone, in other stacks: +40 mV for each 10¹⁴/cm² (Suarez-Segovia et al., IEEE Electron Device Letters), and +0.12 V for 0.56 nm of its oxide (Zheng et al., IEEE Transactions on Electron Devices, 2022).", "limits": "There is no silicon channel, gate metal or fixed charge, and the layer was put at the interface by hand. The potentials have no explicit long-range electrostatics. PET-MAD's energies favour large dipoles more than r²SCAN's do, so it probably exaggerates differences between layers. The slab's free faces can set its gap. The melt's height is fixed by an assumed volume for each oxide, which the added thickness mostly repeats.", "note": "This is one small glass. Its step scatters from glass to glass by 0.6 to 1.2 V, depending on the layer, so only the mean of many is a prediction. A state's shares are as the DFT code divides it among the atoms, and another division would give other shares.", "zero_of_the_shifts": "The blank only adds HfO₂ to HfO₂, which should shift nothing, yet its vacuum step lies 0.26 ± 0.05 V from that of the stack with no layer, for an unknown cause. So the zero of these shifts is unsure by about that much, and those from the blank were mostly more negative than the measured ones.", "threshold_shift_of_all_cells_V": {"mean": 0.017, "standard_error": 0.079, "cells": 126, "mean_from_the_stack_with_no_layer": 0.278}, "r2SCAN": {"vacuum_step_hafnia_less_silica_eV": -1.194, "slab_gap_eV": 3.538, "highest_filled_state_shares": {"O": 0.95, "Si": 0.0, "Hf": 0.05, "Ta": 0.0, "Al": 0.0}, "lowest_empty_state_shares": {"O": 0.35, "Si": 0.01, "Hf": 0.0, "Ta": 0.63, "Al": 0.0}, "threshold_shift_V": -0.267, "largest_force_left_eV_per_angstrom": 0.11, "dopants": {"Al": {"effective_coordination_number": 3.97, "oxygen_bond_angstrom": 1.784, "share_of_its_oxygens_on_Si": 0.29, "share_of_its_oxygens_on_Hf": 0.57}, "Ta": {"effective_coordination_number": 4.58, "oxygen_bond_angstrom": 1.899, "share_of_its_oxygens_on_Si": 0.42, "share_of_its_oxygens_on_Hf": 0.33}}, "Si_O_Si_bridges": 42, "oxygens_on_one_Si": 12, "O_O_bonds": 0}, "structure_from_the_learned_potentials": {"cell_angstrom": [10.5, 10.5, 30.0], "elements": "O Si O O O O O O O O O O O Si Si Si O O Si Si O O O O Si Si O Si Si O Si O Si O O O O Si O Si Si O O O Si O O O O O Si O O O O O O O Si O Si O Si O O Si Si Si Si O O O Hf O O Hf Hf O O O O O O O O O O O O Hf O O O Hf O Hf O O O O O O Hf O Hf O O Hf Hf Hf O O Hf O O O Hf Hf O O O O Hf O Hf Hf O Hf O Hf O Hf O O Hf Hf O O O Hf O O O Hf O O Ta Ta Ta Al O O O O O O O O Al O Ta O O O O Ta O O O Ta", "tags": "01100111000100001100110111110001100100111000001010010110000111100011001111121122222111212221111211212221112211212222112211212122112221122211121211111111111111111111111111", "positions_angstrom": [[9.02, 7.674, 6.37], [8.999, 7.209, 12.427], [3.601, 5.077, 10.411], [6.569, 7.898, 8.979], [5.704, 0.952, 8.021], [3.96, 9.903, 11.978], [9.104, 5.329, 15.474], [0.963, 3.488, 11.958], [7.184, 9.766, 6.432], [5.627, 4.313, 5.803], [6.888, 3.154, 7.688], [10.096, 1.241, 11.224], [9.786, 10.264, 6.329], [10.114, 6.482, 6.708], [3.222, 9.884, 6.65], [6.782, 3.162, 6.06], [1.233, 5.924, 10.784], [8.479, 7.92, 15.958], [4.653, 4.762, 7.069], [9.652, 3.538, 6.344], [5.795, 6.229, 10.772], [3.377, 7.558, 10.862], [3.261, 10.345, 8.202], [5.533, 2.591, 10.05], [8.094, 6.51, 15.153], [2.609, 6.356, 10.1], [1.962, 8.537, 12.774], [8.558, 0.84, 11.623], [9.175, 4.836, 8.966], [6.327, 1.685, 5.569], [5.993, 0.391, 6.497], [8.475, 0.55, 13.227], [2.78, 8.921, 11.462], [0.166, 2.249, 6.202], [3.303, 5.57, 6.645], [4.155, 5.947, 17.091], [5.41, 5.811, 8.035], [2.508, 6.942, 7.062], [2.122, 1.753, 10.167], [6.112, 2.592, 11.536], [7.892, 8.731, 9.789], [2.224, 7.022, 8.654], [3.272, 8.268, 6.569], [9.987, 6.098, 8.3], [8.67, 9.215, 6.86], [1.891, 0.118, 6.028], [8.461, 7.638, 10.914], [4.352, 3.371, 7.906], [10.054, 10.372, 15.194], [10.084, 5.055, 5.897], [0.534, 0.724, 6.732], [9.74, 4.265, 10.33], [1.067, 7.062, 6.35], [1.931, 9.671, 10.312], [7.66, 2.194, 11.447], [8.748, 9.251, 8.482], [8.274, 3.358, 5.488], [9.363, 3.619, 7.927], [5.638, 2.512, 8.494], [1.833, 1.036, 12.589], [8.812, 0.945, 14.764], [3.99, 5.583, 13.01], [0.225, 4.859, 11.442], [4.597, 10.316, 5.929], [0.81, 0.624, 8.361], [6.348, 6.304, 9.235], [1.078, 1.912, 11.456], [4.766, 5.275, 11.569], [2.168, 0.381, 9.251], [7.698, 5.417, 9.23], [9.098, 2.475, 15.042], [5.716, 4.05, 12.089], [0.461, 7.673, 19.002], [8.066, 9.356, 18.521], [7.296, 8.924, 20.901], [2.007, 0.836, 24.079], [2.037, 10.227, 20.382], [9.058, 6.783, 18.942], [3.756, 7.235, 24.511], [3.756, 10.042, 24.452], [7.255, 10.044, 24.459], [7.258, 1.985, 24.51], [3.757, 4.793, 24.457], [7.434, 3.679, 17.156], [6.911, 3.54, 20.783], [3.769, 3.692, 20.803], [8.997, 4.839, 22.503], [1.876, 1.19, 18.912], [9.006, 7.561, 22.696], [9.006, 0.839, 24.082], [5.505, 10.087, 22.498], [0.044, 3.65, 17.247], [0.472, 6.243, 20.577], [5.447, 10.241, 20.379], [0.151, 8.929, 20.651], [2.007, 6.087, 24.084], [3.786, 6.205, 20.081], [7.288, 6.158, 20.801], [8.996, 10.088, 22.498], [0.008, 9.163, 17.668], [7.255, 4.795, 24.465], [5.506, 4.839, 22.502], [5.508, 0.838, 24.083], [5.438, 8.62, 19.034], [5.515, 4.978, 20.386], [3.767, 9.053, 20.964], [3.756, 1.983, 24.509], [0.258, 3.424, 22.984], [0.2, 2.437, 19.159], [2.116, 5.023, 20.334], [2.004, 4.835, 22.501], [8.952, 3.72, 19.33], [3.759, 8.673, 22.981], [2.007, 2.308, 22.692], [5.507, 7.56, 22.698], [2.004, 10.084, 22.496], [3.848, 7.482, 18.408], [9.155, 5.282, 20.465], [0.254, 10.043, 24.449], [0.258, 7.235, 24.509], [5.565, 1.175, 18.829], [7.295, 0.952, 20.589], [0.257, 8.672, 22.98], [0.134, 0.975, 20.649], [7.257, 3.428, 22.986], [8.962, 10.406, 20.328], [7.258, 7.237, 24.512], [3.758, 3.424, 22.983], [0.469, 3.69, 20.794], [7.252, 2.434, 19.086], [0.258, 1.984, 24.508], [9.005, 6.089, 24.087], [5.509, 2.311, 22.698], [7.869, 6.891, 13.579], [7.232, 7.623, 19.368], [5.508, 6.088, 24.087], [9.007, 2.312, 22.695], [0.256, 4.793, 24.455], [3.748, 0.952, 20.554], [3.737, 2.23, 19.002], [5.032, 3.95, 15.52], [2.007, 7.558, 22.694], [2.188, 3.74, 18.673], [7.256, 8.678, 22.984], [9.023, 1.286, 18.631], [5.251, 1.561, 12.406], [3.648, 0.019, 16.092], [0.775, 9.064, 14.165], [8.895, 9.496, 16.815], [1.509, 4.666, 17.246], [0.979, 7.803, 15.324], [9.844, 8.449, 13.026], [2.184, 4.672, 15.613], [1.633, 6.172, 18.228], [9.843, 5.8, 12.417], [7.8, 0.332, 15.913], [7.886, 10.125, 10.723], [6.111, 6.105, 18.624], [9.042, 3.756, 16.249], [4.835, 0.327, 14.691], [5.8, 4.938, 17.026], [3.303, 2.732, 13.754], [3.896, 8.898, 16.884], [6.676, 6.138, 15.855], [3.605, 1.594, 17.031], [3.703, 0.846, 13.187], [2.258, 8.654, 19.018], [2.31, 10.403, 14.779], [5.309, 3.73, 18.644], [3.587, 4.369, 14.465]]}, "structure_after_r2SCAN": {"cell_angstrom": [10.5, 10.5, 30.0], "elements": "O Si O O O O O O O O O O O Si Si Si O O Si Si O O O O Si Si O Si Si O Si O Si O O O O Si O Si Si O O O Si O O O O O Si O O O O O O O Si O Si O Si O O Si Si Si Si O O O Hf O O Hf Hf O O O O O O O O O O O O Hf O O O Hf O Hf O O O O O O Hf O Hf O O Hf Hf Hf O O Hf O O O Hf Hf O O O O Hf O Hf Hf O Hf O Hf O Hf O O Hf Hf O O O Hf O O O Hf O O Ta Ta Ta Al O O O O O O O O Al O Ta O O O O Ta O O O Ta", "tags": "01100111000100001100110111110001100100111000001010010110000111100011001111121122222111212221111211212221112211212222112211212122112221122211121211111111111111111111111111", "positions_angstrom": [[9.02, 7.674, 6.37], [9.012, 7.229, 12.395], [3.634, 5.062, 10.361], [6.569, 7.898, 8.979], [5.704, 0.952, 8.021], [3.947, 9.882, 11.952], [9.137, 5.377, 15.418], [0.942, 3.463, 11.961], [7.184, 9.766, 6.432], [5.627, 4.313, 5.803], [6.888, 3.154, 7.688], [10.085, 1.236, 11.166], [9.786, 10.264, 6.329], [10.114, 6.482, 6.708], [3.222, 9.884, 6.65], [6.782, 3.162, 6.06], [1.267, 5.878, 10.773], [8.456, 7.954, 15.889], [4.653, 4.762, 7.069], [9.652, 3.538, 6.344], [5.812, 6.231, 10.774], [3.396, 7.546, 10.832], [3.261, 10.345, 8.202], [5.54, 2.636, 10.04], [8.095, 6.534, 15.096], [2.628, 6.338, 10.083], [1.948, 8.484, 12.726], [8.549, 0.845, 11.575], [9.175, 4.836, 8.966], [6.327, 1.685, 5.569], [5.993, 0.391, 6.497], [8.482, 0.534, 13.168], [2.775, 8.899, 11.43], [0.166, 2.249, 6.202], [3.303, 5.57, 6.645], [4.162, 5.883, 16.971], [5.41, 5.811, 8.035], [2.508, 6.942, 7.062], [2.136, 1.74, 10.185], [6.115, 2.599, 11.524], [7.882, 8.734, 9.777], [2.224, 7.022, 8.654], [3.272, 8.268, 6.569], [9.987, 6.098, 8.3], [8.67, 9.215, 6.86], [1.891, 0.118, 6.028], [8.477, 7.647, 10.884], [4.352, 3.371, 7.906], [10.095, 10.422, 15.124], [10.084, 5.055, 5.897], [0.534, 0.724, 6.732], [9.738, 4.274, 10.331], [1.067, 7.062, 6.35], [1.917, 9.653, 10.287], [7.666, 2.212, 11.429], [8.748, 9.251, 8.482], [8.274, 3.358, 5.488], [9.363, 3.619, 7.927], [5.638, 2.512, 8.494], [1.778, 0.973, 12.591], [8.845, 0.971, 14.684], [3.981, 5.614, 12.952], [0.233, 4.849, 11.444], [4.597, 10.316, 5.929], [0.81, 0.624, 8.361], [6.348, 6.304, 9.235], [1.064, 1.887, 11.46], [4.772, 5.271, 11.542], [2.168, 0.381, 9.251], [7.698, 5.417, 9.23], [9.125, 2.51, 14.91], [5.715, 4.051, 12.098], [0.485, 7.616, 18.854], [8.055, 9.309, 18.414], [7.34, 8.858, 20.761], [2.045, 0.769, 23.928], [2.075, 10.157, 20.238], [9.094, 6.721, 18.803], [3.794, 7.168, 24.36], [3.794, 9.975, 24.3], [7.293, 9.977, 24.308], [7.296, 1.918, 24.358], [3.795, 4.726, 24.305], [7.474, 3.659, 17.026], [6.925, 3.464, 20.628], [3.8, 3.62, 20.658], [9.035, 4.772, 22.352], [1.918, 1.121, 18.786], [9.043, 7.494, 22.544], [9.044, 0.772, 23.93], [5.543, 10.02, 22.346], [0.058, 3.609, 17.126], [0.512, 6.2, 20.445], [5.491, 10.171, 20.235], [0.189, 8.869, 20.503], [2.045, 6.02, 23.932], [3.82, 6.131, 19.944], [7.328, 6.091, 20.669], [9.034, 10.021, 22.346], [0.016, 9.175, 17.585], [7.292, 4.728, 24.314], [5.544, 4.772, 22.351], [5.546, 0.77, 23.932], [5.485, 8.543, 18.912], [5.548, 4.913, 20.249], [3.803, 8.971, 20.796], [3.794, 1.916, 24.358], [0.295, 3.356, 22.832], [0.233, 2.369, 19.012], [2.143, 4.964, 20.195], [2.042, 4.768, 22.35], [8.979, 3.637, 19.223], [3.796, 8.606, 22.829], [2.045, 2.241, 22.54], [5.545, 7.493, 22.547], [2.042, 10.016, 22.345], [3.884, 7.434, 18.297], [9.202, 5.224, 20.324], [0.292, 9.976, 24.298], [0.295, 7.168, 24.358], [5.594, 1.098, 18.694], [7.347, 0.897, 20.435], [0.295, 8.605, 22.828], [0.153, 0.929, 20.503], [7.295, 3.361, 22.835], [9.0, 10.341, 20.19], [7.296, 7.17, 24.36], [3.795, 3.357, 22.832], [0.508, 3.637, 20.638], [7.282, 2.368, 18.937], [0.296, 1.917, 24.357], [9.043, 6.022, 23.935], [5.547, 2.244, 22.546], [7.868, 6.903, 13.521], [7.269, 7.548, 19.238], [5.546, 6.021, 23.936], [9.045, 2.245, 22.544], [0.293, 4.726, 24.303], [3.787, 0.877, 20.427], [3.77, 2.171, 18.9], [5.045, 3.884, 15.397], [2.045, 7.49, 22.542], [2.221, 3.675, 18.529], [7.294, 8.61, 22.832], [9.061, 1.212, 18.446], [5.248, 1.534, 12.33], [3.719, -0.028, 16.023], [0.785, 9.085, 14.11], [8.902, 9.534, 16.744], [1.528, 4.606, 17.124], [0.955, 7.838, 15.284], [9.831, 8.49, 12.987], [2.165, 4.639, 15.486], [1.64, 6.1, 18.102], [9.877, 5.833, 12.398], [7.826, 0.374, 15.825], [7.856, 10.137, 10.69], [6.145, 6.031, 18.493], [9.069, 3.775, 16.13], [4.872, 0.339, 14.608], [5.808, 4.875, 16.9], [3.294, 2.735, 13.622], [4.003, 8.833, 16.766], [6.674, 6.112, 15.753], [3.632, 1.566, 16.917], [3.704, 0.841, 13.14], [2.283, 8.592, 18.858], [2.368, 10.37, 14.726], [5.338, 3.659, 18.5], [3.593, 4.36, 14.373]]}, "run_times": ["melt and quench of 2 cells with the learned potential PET-MAD, 64 runs (170 atoms): 2,696 to 5,265 s each on 4 vCPUs (AMD EPYC, Intel Xeon).", "r²SCAN relaxation, 128 runs (170 atoms): 122 to 1,030 s each on 16 vCPUs (AMD EPYC, Intel Xeon).", "HSE06 single point, 4 runs (170 atoms): 577 to 1,175 s each on 16 vCPUs (Intel Xeon)."]}